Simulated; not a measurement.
{"formula": "Cs2Mg2InCl7", "space_group": "I4/mmm", "property": "effective masses", "method": {"name": "r²SCAN+rVV10 without spin–orbit coupling or phonons, as the bare bands' conductivity masses, averaged over each edge's carriers at 300 K", "program": "The DFT code and BoltzTraP2 26.3.1", "known_error": "In our tests against HSE06 with spin–orbit coupling, r²SCAN's mean masses were 8% off for the electrons of 12 semiconductors and 13% off for the holes of nine, which were mostly too light."}, "notes": ["A carrier's mass is the harmonic mean over directions.", "The distance to the next band is the least at one k-point, among the states within 0.1 eV of the edge.", "Spin–orbit coupling on its heavy atoms can change the masses markedly.", "Values are capped at 50 mₑ. A heavier mass is only rough, and the interpolation's noise can make it far too light.", "Coordinates of k are in the reciprocal axes of the conventional cell.", "The remaining notes are on the crystal's structure and ground state.", "The gap of a halide in r²SCAN+rVV10 is typically 25 to 35% too narrow, by our tests."], "structure": {"cell": {"a": 5.008, "c": 26.592}, "sites": [["Cs", "4e", 0, 0, 0.1826], ["Mg", "4e", 0, 0, 0.4064], ["In", "2a", 0, 0, 0], ["Cl", "2b", 0, 0, 0.5], ["Cl", "4e", 0, 0, 0.3131], ["Cl", "8g", 0, 0.5, 0.0903]], "relaxed_in": "r²SCAN+rVV10", "starting_structure": "a calculated one from the Alexandria database"}, "values": {"electron_mass_mₑ": 0.82, "electron_masses_by_direction_mₑ": {"in the ab plane": 0.68, "along c": 1.4}, "electron_density_of_states_mass_mₑ": 0.88, "effective_density_of_conduction_states_at_300_K_per_cm3": 2.1e+19, "conduction_bottom_at": "zone-boundary point k = (0, 0, 1)", "distance_to_the_next_conduction_band_eV": 0.23, "hole_mass_mₑ": 1.9, "hole_masses_by_direction_mₑ": {"in the ab plane": 1.3, "along c": "over 50"}, "hole_density_of_states_mass_mₑ": 4.0, "effective_density_of_valence_states_at_300_K_per_cm3": 2e+20, "valence_top_at": "zone-boundary point k = (0.5, 0, 0.5)", "distance_to_the_next_valence_band_eV": 0.67}, "ground_state": {"method": "r²SCAN+rVV10", "program": "dft", "energy_above_hull_meV_per_atom": 42, "magnetic_order": "none"}, "notes_on_the_results": {"notes": ["Holes, whose edge lies at the zone-boundary point k = (0.5, 0, 0.5): 1.26 mₑ in the ab plane and over 10000 along c, with a harmonic mean of 1.89. Their density-of-states mass, with all bands and valleys, is 3.98 mₑ. At the edge's own wavevector, the next band lies 0.77 eV lower. Among the states within 0.1 eV of the edge, that vertical distance falls to about 0.67 eV."]}, "run_times": {"this_property": ["r²SCAN+rVV10 single point with band energies, 3 runs (12 atoms, 25 k-points): from 8 s (bands at 3 k-points) to 13 s (bands at 22 k-points) on 4 vCPUs (Intel Xeon), summing to 30 s.", "r²SCAN+rVV10 single point with band energies, 4 runs (12 atoms, 25 k-points): from 11 s (bands at 170 k-points) to 21 s (bands at 320 k-points) on 16 vCPUs (Intel Xeon), summing to 64 s.", "BoltzTraP2, band interpolation and Boltzmann transport (12 atoms, 3 bands, 269 irreducible k-points): 5 s on 4 vCPUs (Intel Xeon).", "Together these used 19 vCPU-minutes."]}}